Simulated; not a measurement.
{"material": "amorphous SiO₂/largely crystalline HfO₂ with an oxide layer of 75% Sc and 25% V", "family": "dipole layers between amorphous silica and largely crystalline hafnia", "design": {"dopant": "V", "codopant": "Sc", "share": 75}, "added_cations_1e14_per_cm2": {"Sc": 5.44, "V": 1.81}, "method": "Learned potentials made this structure. NEP89 quenched the two films, and PET-MAD relaxed them, and then, with every mass set to 25 u, melted the middle of the stack at 5000 K, held it at 3200 K for 4.5 ps, cooled it to 1400 K in 9 ps and then to 100 K, and relaxed it. r²SCAN at 500 eV (PAW, Γ point, dipole correction) then relaxed it for up to 12 steps, towards 0.12 eV/Å. Atoms tagged 0 stayed where the potentials put them, and those tagged 2 moved as one body. The undoped stacks' and crystalline oxides' values were calculated beforehand in the DFT code, with the same PAW files. A threshold shift is the vacuum step of a blank, which is the same stack with a layer of HfO₂, less this stack's.", "check_against_measurements": "This method missed its check: for six elements, differences between mean shifts were 0.32 V off, where 0.25 was allowed and predicting no change gives 0.44. That supports a large change's direction, and not its size. The other quantities are unchecked. Measured with Sc alone, in other stacks: −0.05 V for a whole film of its oxide, with fixed charge taken out (Adachi et al., ECS Transactions 11(4), 157, 2007). No measured shift was compared for V.", "limits": "There is no silicon channel, gate metal or fixed charge, and the layer was put at the interface by hand. The potentials have no explicit long-range electrostatics. PET-MAD's energies favour large dipoles more than r²SCAN's do, so it probably exaggerates differences between layers. The slab's free faces can set its gap. The melt's height is fixed by an assumed volume for each oxide, which the added thickness mostly repeats.", "note": "This is one small glass. Its step scatters from glass to glass by 0.6 to 1.2 V, depending on the layer, so only the mean of many is a prediction. A state's shares are as the DFT code divides it among the atoms, and another division would give other shares.", "zero_of_the_shifts": "The blank only adds HfO₂ to HfO₂, which should shift nothing, yet its vacuum step lies 0.26 ± 0.05 V from that of the stack with no layer, for an unknown cause. So the zero of these shifts is unsure by about that much, and those from the blank were mostly more negative than the measured ones. This layer's mean shift is negative from the blank and positive from the stack with no layer, so the calculation doesn't show which way it moves a threshold.", "threshold_shift_of_all_cells_V": {"mean": -0.195, "standard_error": 0.083, "cells": 126, "mean_from_the_stack_with_no_layer": 0.074}, "r2SCAN": {"vacuum_step_hafnia_less_silica_eV": -1.228, "slab_gap_eV": 2.55, "highest_filled_state_shares": {"Si": 0.0, "O": 0.95, "Hf": 0.04, "Sc": 0.0, "V": 0.0}, "lowest_empty_state_shares": {"Si": 0.01, "O": 0.25, "Hf": 0.02, "Sc": 0.03, "V": 0.7}, "threshold_shift_V": -0.747, "largest_force_left_eV_per_angstrom": 0.223, "dopants": {"Sc": {"effective_coordination_number": 4.77, "oxygen_bond_angstrom": 2.054, "share_of_its_oxygens_on_Si": 0.56, "share_of_its_oxygens_on_Hf": 0.6}, "V": {"effective_coordination_number": 3.83, "oxygen_bond_angstrom": 1.724, "share_of_its_oxygens_on_Si": 0.22, "share_of_its_oxygens_on_Hf": 0.67}}, "Si_O_Si_bridges": 39, "oxygens_on_one_Si": 18, "O_O_bonds": 0}, "structure_from_the_learned_potentials": {"cell_angstrom": [10.5, 10.5, 29.0], "elements": "Si Si O O O Si O Si Si O O Si O O Si O O O O O O Si O O Si Si Si Si O O O Si O O O O Si O Si O O O O O Si O O O Si O O Si O Si O O Si O O O Si O Si O O O O O Si O Si O O O O Hf O Hf O Hf O O Hf O Hf Hf O O Hf O O O Hf O Hf O Hf O O O Hf O Hf O Hf Hf O Hf O O O O O O O O O O O O Hf O O O O Hf Hf O O Hf O O O Hf Hf Hf O Hf O O Hf O O O O Sc O O O Sc O O O O V Sc Sc Sc O O V O O Sc O O", "tags": "0110110001000111101101101011110110011101111111001001001110100000110001002121111122221222211212122111112211122121112121212212121212222122211122111111111111111111111111", "positions_angstrom": [[5.265, 9.789, 6.206], [7.554, 5.76, 9.233], [2.081, 3.765, 15.872], [4.364, 3.748, 6.611], [8.484, 7.306, 12.285], [3.182, 6.951, 15.367], [2.082, 4.79, 7.262], [4.171, 7.804, 8.22], [0.012, 1.104, 6.933], [5.704, 9.74, 13.568], [4.382, 6.175, 7.939], [0.307, 8.926, 5.942], [2.952, 1.602, 7.416], [0.393, 0.486, 13.619], [8.545, 8.483, 11.2], [8.383, 1.234, 12.466], [6.491, 6.658, 10.028], [5.263, 8.869, 7.584], [9.705, 2.978, 10.868], [9.506, 9.627, 11.816], [6.665, 4.502, 8.732], [4.466, 8.779, 13.096], [1.792, 2.928, 9.164], [0.81, 10.486, 6.045], [1.606, 1.562, 13.358], [8.231, 9.89, 6.179], [0.454, 5.831, 15.862], [5.757, 7.913, 10.693], [8.198, 3.716, 13.025], [4.874, 0.958, 11.369], [0.596, 0.721, 8.432], [9.158, 2.07, 17.408], [4.172, 5.658, 15.354], [3.448, 6.298, 5.571], [4.139, 8.991, 5.28], [6.987, 9.009, 10.865], [3.372, 0.42, 11.275], [8.591, 5.241, 10.374], [2.056, 1.378, 8.75], [5.958, 7.24, 16.917], [9.262, 8.146, 9.782], [2.218, 1.378, 11.882], [4.406, 8.142, 9.782], [3.341, 4.482, 13.183], [10.053, 4.503, 10.339], [7.073, 2.664, 10.75], [1.498, 8.148, 5.151], [10.365, 4.466, 8.738], [9.411, 0.048, 13.126], [6.758, 9.815, 5.52], [2.825, 8.132, 7.361], [6.0, 3.333, 9.662], [8.307, 6.558, 8.031], [2.994, 7.885, 5.754], [3.348, 9.551, 12.179], [2.876, 0.373, 9.717], [8.393, 2.727, 11.75], [8.932, 0.849, 6.57], [1.742, 6.297, 14.884], [9.318, 9.075, 5.253], [3.603, 5.219, 6.831], [0.397, 2.699, 6.823], [4.455, 2.186, 7.218], [5.073, 0.924, 6.381], [4.864, 3.985, 10.657], [0.517, 5.2, 11.408], [5.297, 2.321, 8.617], [10.45, 8.149, 7.36], [1.056, 3.74, 7.932], [5.131, 7.64, 12.147], [9.045, 8.014, 8.19], [8.076, 9.159, 7.612], [2.032, 5.728, 23.789], [7.57, 5.627, 15.227], [9.028, 5.728, 23.786], [8.086, 6.735, 16.87], [6.644, 10.353, 17.889], [5.284, 5.268, 16.976], [1.694, 6.947, 19.615], [7.171, 0.754, 19.667], [9.021, 2.918, 23.845], [2.027, 0.477, 23.795], [0.279, 1.769, 23.423], [0.283, 0.516, 21.84], [2.001, 3.314, 17.86], [9.035, 9.607, 22.326], [9.033, 0.479, 23.797], [0.278, 3.242, 22.037], [3.78, 7.018, 23.422], [5.519, 3.56, 15.956], [7.094, 5.071, 17.83], [5.53, 8.167, 23.849], [7.392, 5.636, 19.738], [5.526, 0.477, 23.782], [5.677, 8.58, 18.469], [7.288, 0.51, 21.839], [2.031, 4.355, 22.318], [9.08, 4.567, 20.26], [2.237, 1.798, 19.348], [2.055, 9.83, 20.203], [3.716, 3.244, 14.997], [8.145, 8.681, 16.556], [9.025, 4.353, 22.32], [7.266, 5.764, 21.84], [0.192, 5.649, 19.501], [3.897, 0.779, 19.797], [0.198, 2.1, 18.032], [5.523, 4.357, 22.322], [2.032, 2.92, 23.846], [0.475, 9.551, 18.127], [2.03, 8.17, 23.848], [6.963, 1.471, 14.768], [4.128, 7.502, 19.144], [0.683, 5.111, 17.401], [7.284, 8.488, 22.037], [9.066, 10.319, 20.132], [5.525, 5.725, 23.8], [3.425, 1.97, 16.944], [3.768, 0.508, 21.834], [3.772, 10.014, 18.136], [5.531, 9.599, 22.318], [5.523, 2.918, 23.846], [9.14, 6.515, 18.624], [3.781, 8.484, 22.029], [8.985, 0.609, 16.673], [3.775, 1.768, 23.416], [3.553, 5.749, 19.776], [3.777, 3.232, 22.021], [6.976, 7.533, 19.423], [7.279, 7.017, 23.424], [0.283, 8.488, 22.027], [0.284, 5.765, 21.835], [7.273, 3.238, 22.027], [0.438, 0.444, 19.575], [0.283, 7.021, 23.418], [2.032, 9.606, 22.32], [3.784, 5.761, 21.838], [7.103, 10.316, 15.82], [8.838, 3.208, 16.346], [5.471, 4.967, 20.159], [7.276, 1.771, 23.418], [9.035, 8.168, 23.849], [6.095, 5.306, 12.784], [5.521, 9.799, 20.209], [3.687, 8.031, 14.288], [7.401, 3.406, 15.084], [8.209, 2.124, 18.715], [8.723, 9.851, 14.398], [0.911, 2.988, 13.421], [8.297, 5.744, 13.377], [3.697, 4.643, 18.058], [4.935, 10.254, 15.86], [5.483, 1.881, 19.764], [10.126, 7.199, 16.213], [4.906, 4.259, 12.396], [2.275, 8.48, 18.468], [10.078, 9.375, 16.315], [6.181, 0.987, 12.806], [5.311, 2.865, 13.317], [1.873, 4.398, 19.92], [3.444, 0.262, 16.47], [2.022, 10.032, 16.036], [2.918, 1.482, 14.362], [1.212, 4.834, 13.226], [2.867, 7.514, 16.818], [10.142, 5.204, 14.563]]}, "structure_after_r2SCAN": {"cell_angstrom": [10.5, 10.5, 29.0], "elements": "Si Si O O O Si O Si Si O O Si O O Si O O O O O O Si O O Si Si Si Si O O O Si O O O O Si O Si O O O O O Si O O O Si O O Si O Si O O Si O O O Si O Si O O O O O Si O Si O O O O Hf O Hf O Hf O O Hf O Hf Hf O O Hf O O O Hf O Hf O Hf O O O Hf O Hf O Hf Hf O Hf O O O O O O O O O O O O Hf O O O O Hf Hf O O Hf O O O Hf Hf Hf O Hf O O Hf O O O O Sc O O O Sc O O O O V Sc Sc Sc O O V O O Sc O O", "tags": "0110110001000111101101101011110110011101111111001001001110100000110001002121111122221222211212122111112211122121112121212212121212222122211122111111111111111111111111", "positions_angstrom": [[5.265, 9.789, 6.206], [7.487, 5.813, 9.222], [1.542, 4.171, 15.616], [4.364, 3.748, 6.611], [8.32, 7.569, 12.206], [2.878, 7.231, 15.358], [2.082, 4.79, 7.262], [4.171, 7.804, 8.22], [0.012, 1.104, 6.933], [5.582, 9.996, 13.623], [4.382, 6.175, 7.939], [0.307, 8.926, 5.942], [2.952, 1.602, 7.416], [0.162, 0.697, 13.553], [8.456, 8.691, 11.089], [8.197, 1.454, 12.446], [6.427, 6.745, 9.993], [5.263, 8.869, 7.584], [9.559, 3.102, 10.85], [9.356, 9.882, 11.698], [6.665, 4.502, 8.732], [4.404, 8.954, 13.112], [1.799, 2.929, 9.159], [0.81, 10.486, 6.045], [1.332, 1.791, 13.264], [8.231, 9.89, 6.179], [0.021, 6.257, 15.676], [5.724, 8.043, 10.643], [7.92, 3.943, 12.931], [4.685, 1.148, 11.37], [0.596, 0.721, 8.432], [8.544, 2.444, 17.161], [3.712, 5.826, 15.473], [3.448, 6.298, 5.571], [4.139, 8.991, 5.28], [6.917, 9.175, 10.657], [3.22, 0.524, 11.301], [8.53, 5.351, 10.375], [2.056, 1.378, 8.75], [5.386, 7.445, 16.864], [9.264, 8.221, 9.766], [2.046, 1.485, 11.856], [4.333, 8.172, 9.779], [3.051, 4.818, 13.094], [9.988, 4.598, 10.312], [6.884, 2.766, 10.785], [1.498, 8.148, 5.151], [10.365, 4.466, 8.738], [9.199, 0.258, 13.035], [6.758, 9.815, 5.52], [2.825, 8.132, 7.361], [5.874, 3.41, 9.65], [8.307, 6.558, 8.031], [2.994, 7.885, 5.754], [3.251, 9.679, 12.216], [2.811, 0.365, 9.739], [8.233, 2.925, 11.723], [8.932, 0.849, 6.57], [1.386, 6.732, 14.818], [9.318, 9.075, 5.253], [3.603, 5.219, 6.831], [0.397, 2.699, 6.823], [4.455, 2.186, 7.218], [5.073, 0.924, 6.381], [4.661, 4.077, 10.537], [0.441, 5.353, 11.332], [5.297, 2.321, 8.617], [10.45, 8.149, 7.36], [1.056, 3.74, 7.932], [5.173, 7.903, 12.145], [9.045, 8.014, 8.19], [8.076, 9.159, 7.612], [1.36, 6.265, 23.537], [7.175, 5.95, 14.96], [8.356, 6.265, 23.534], [7.545, 7.068, 16.6], [6.011, 10.741, 17.635], [4.804, 5.465, 17.199], [1.026, 7.47, 19.303], [6.508, 1.198, 19.401], [8.349, 3.455, 23.593], [1.355, 1.014, 23.543], [-0.393, 2.306, 23.171], [-0.389, 1.053, 21.588], [1.36, 3.738, 17.646], [8.362, 10.144, 22.074], [8.361, 1.016, 23.545], [-0.394, 3.779, 21.785], [3.108, 7.554, 23.17], [5.086, 3.844, 16.033], [6.741, 5.438, 17.676], [4.857, 8.704, 23.597], [6.822, 6.306, 19.517], [4.853, 1.014, 23.53], [4.97, 9.007, 18.214], [6.616, 1.047, 21.587], [1.359, 4.892, 22.066], [8.429, 5.117, 20.032], [1.571, 2.323, 19.182], [1.409, 10.343, 19.964], [3.325, 3.678, 15.0], [7.525, 9.005, 16.322], [8.353, 4.89, 22.068], [6.594, 6.301, 21.588], [-0.446, 6.148, 19.291], [3.263, 1.305, 19.529], [-0.438, 2.503, 17.816], [4.851, 4.894, 22.07], [1.36, 3.457, 23.594], [-0.143, 10.023, 17.924], [1.358, 8.707, 23.596], [6.558, 1.806, 14.635], [3.45, 8.122, 19.132], [0.099, 5.524, 17.207], [6.612, 9.025, 21.785], [8.404, 10.793, 19.907], [4.853, 6.262, 23.548], [2.842, 2.408, 16.816], [3.096, 1.045, 21.582], [3.155, 10.531, 17.909], [4.858, 10.136, 22.066], [4.85, 3.455, 23.594], [8.548, 7.105, 18.416], [3.109, 9.021, 21.777], [8.38, 0.957, 16.49], [3.103, 2.305, 23.164], [2.812, 6.323, 19.537], [3.105, 3.769, 21.769], [6.358, 8.176, 19.256], [6.607, 7.554, 23.172], [-0.389, 9.025, 21.775], [-0.388, 6.302, 21.583], [6.6, 3.775, 21.775], [-0.223, 0.926, 19.345], [-0.389, 7.558, 23.166], [1.359, 10.143, 22.068], [3.112, 6.298, 21.586], [6.525, 10.618, 15.624], [8.341, 3.578, 16.066], [4.844, 5.622, 19.6], [6.603, 2.308, 23.166], [8.363, 8.705, 23.597], [5.779, 5.491, 12.614], [4.858, 10.33, 19.956], [3.626, 8.141, 14.255], [6.844, 3.792, 14.908], [7.549, 2.556, 18.423], [8.439, 10.109, 14.273], [0.64, 3.207, 13.222], [8.087, 5.969, 13.214], [2.945, 5.04, 17.943], [4.324, 10.563, 15.668], [4.861, 2.399, 19.49], [9.617, 7.583, 15.971], [4.578, 4.468, 12.27], [1.676, 9.053, 18.223], [9.471, 9.732, 16.125], [6.006, 1.313, 12.74], [4.953, 3.144, 13.308], [1.191, 4.936, 19.812], [2.845, 0.714, 16.141], [1.468, 10.338, 15.888], [2.559, 1.782, 14.376], [0.972, 5.08, 13.208], [2.567, 7.946, 16.739], [9.814, 5.568, 14.359]]}, "run_times": ["melt and quench of 2 cells with the learned potential PET-MAD, 64 runs (166 atoms): 2,687 to 6,491 s each on 4 vCPUs (AMD EPYC, Intel Xeon).", "r²SCAN relaxation, 128 runs (166 atoms): 112 to 1,077 s each on 16 vCPUs (AMD EPYC, Intel Xeon).", "HSE06 single point, 4 runs (166 atoms): 555 to 1,062 s each on 16 vCPUs (AMD EPYC, Intel Xeon)."]}